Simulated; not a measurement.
{"formula": "Ba7Cl2F12", "space_group": "P-6", "property": "electric field gradients and quadrupole couplings", "method": {"name": "r²SCAN", "program": "dft", "known_error": "In our tests on 74 crystals, 83 quadrupole couplings of various elements lay typically 10% from the measured ones, and within 25% four times in five, though small ones can be far off."}, "notes": ["The gradients are for atoms at rest. Vzz is the tensor's principal value of largest size. A coupling is the size of eQVzz/h, for the isotope's tabulated quadrupole moment Q (Stone, IAEA, INDC(NDS)-0833, 2021). A site's number counts its element's sites in the structure's order.", "The remaining notes are on the crystal's structure and ground state.", "The gap of a halide in r²SCAN is typically 25 to 35% too narrow, by our tests."], "values": {"sites": {"Ba1": {"Vzz_1e21_V_per_m2": 7.83, "asymmetry": 0.0, "isotope": "137Ba", "quadrupole_coupling_size_MHz": 44.7, "highest_NQR_line_MHz": 22.3}, "Ba2": {"Vzz_1e21_V_per_m2": -6.85, "asymmetry": 0.18, "isotope": "137Ba", "quadrupole_coupling_size_MHz": 39.1, "highest_NQR_line_MHz": 19.7}, "Ba3": {"Vzz_1e21_V_per_m2": 7.05, "asymmetry": 0.25, "isotope": "137Ba", "quadrupole_coupling_size_MHz": 40.2, "highest_NQR_line_MHz": 20.3}, "Cl1": {"Vzz_1e21_V_per_m2": 1.04, "asymmetry": 0.0, "Vzz_axis": "along c", "isotope": "35Cl", "quadrupole_coupling_size_MHz": 2.05, "highest_NQR_line_MHz": 1.03}, "Cl2": {"Vzz_1e21_V_per_m2": 0.67, "asymmetry": 0.0, "Vzz_axis": "along c", "isotope": "35Cl", "quadrupole_coupling_size_MHz": 1.32, "highest_NQR_line_MHz": 0.66}, "F1": {"Vzz_1e21_V_per_m2": 0.64, "asymmetry": 0.17}, "F2": {"Vzz_1e21_V_per_m2": 0.41, "asymmetry": 0.08}, "F3": {"Vzz_1e21_V_per_m2": 0.75, "asymmetry": 0.12}, "F4": {"Vzz_1e21_V_per_m2": -1.54, "asymmetry": 0.08}}}, "structure": {"cell": {"a": 10.638, "c": 4.166}, "sites": [["Ba", "1a", 0, 0, 0], ["Ba", "3j", 0.409, 0.1095, 0], ["Ba", "3k", 0.1128, 0.7112, 0.5], ["Cl", "1c", "1/3", "2/3", 0], ["Cl", "1f", "2/3", "1/3", 0.5], ["F", "3j", 0.1217, 0.2767, 0], ["F", "3j", 0.4314, 0.3688, 0], ["F", "3k", 0.0494, 0.4358, 0.5], ["F", "3k", 0.2159, 0.1179, 0.5]], "relaxed_in": "r²SCAN", "starting_structure": "a calculated one from the Materials Project"}, "ground_state": {"method": "r²SCAN", "program": "dft", "energy_above_hull_meV_per_atom": 2, "magnetic_order": "none"}, "notes_on_the_results": {"notes": ["By Löwdin's projections, Cl1's p orbital along the axis of Vzz holds 1.82 electrons, and the two across it 1.83 each on average; Cl2's p orbital along the axis of Vzz holds 1.82 electrons, and the two across it 1.83 each on average. These counts move charge from anions to cations, so they compare only between sites with like neighbours, and to about 0.03 electron. In our tests an imbalance of under 0.2 electron followed the gradient poorly."]}, "run_times": {"this_property": ["r²SCAN single point with electric field gradients (21 atoms, 144 k-points): 36 s on 4 vCPUs (AMD EPYC).", "r²SCAN single point (21 atoms, 144 k-points): 30 s on 4 vCPUs (AMD EPYC).", "Together these used 4.4 vCPU-minutes."]}}